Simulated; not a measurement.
{"formula": "Fe8Al4C", "space_group": "Pmm2", "property": "electric field gradients and quadrupole couplings", "method": {"name": "r²SCAN", "program": "dft", "known_error": "In our tests on 74 crystals, none a known magnet or with a U, 83 quadrupole couplings lay typically 10% from the measured ones, but small ones can be far off, and in four salts with nearly degenerate d orbitals Fe's Mössbauer splittings were mostly 1.6 to 3 times too large."}, "notes": ["The gradients are for atoms at rest. Vzz is the tensor's principal value of largest size. A coupling is the size of eQVzz/h, for the isotope's tabulated quadrupole moment Q (Stone, IAEA, INDC(NDS)-0833, 2021). A site's number counts its element's sites in the structure's order.", "The gradients are those of the magnetic state, whose order, uneven filling of the orbitals or slight distortion can give a site a gradient or an asymmetry that the structure's symmetry forbids. Where it makes a site's atoms differ, the largest is given. An NQR line leaves out the hyperfine field of that order, which would split it.", "The remaining notes are on the crystal's structure and ground state.", "r²SCAN puts the magnetic metals Cr, Fe and Co too low in energy beside many of their compounds, so one that has been made can seem unstable, most of all where that element is among its competing phases.", "r²SCAN can give a metal moments that are too large, or that the real one lacks, and can choose the wrong order."], "caution": "Some of these results are doubtful; see the notes after them.", "values": {"sites": {"Fe1": {"Vzz_1e21_V_per_m2": -5.27, "asymmetry": 0.94}, "Fe2": {"Vzz_1e21_V_per_m2": 1.7, "asymmetry": 0.96}, "Fe3": {"Vzz_1e21_V_per_m2": 3.36, "asymmetry": 0.56}, "Fe4": {"Vzz_1e21_V_per_m2": 6.13, "asymmetry": 0.74}, "Fe5": {"Vzz_1e21_V_per_m2": -2.2, "asymmetry": 0.92}, "Fe6": {"Vzz_1e21_V_per_m2": 6.53, "asymmetry": 0.53}, "Fe7": {"Vzz_1e21_V_per_m2": -2.31, "asymmetry": 0.73}, "Fe8": {"Vzz_1e21_V_per_m2": 2.49, "asymmetry": 0.95}, "Al1": {"Vzz_1e21_V_per_m2": 0.99, "asymmetry": 0.32, "Vzz_axis": "along b", "isotope": "27Al", "quadrupole_coupling_size_MHz": 3.51, "highest_NQR_line_MHz": 1.03}, "Al2": {"Vzz_1e21_V_per_m2": -0.81, "asymmetry": 0.12, "Vzz_axis": "along a", "isotope": "27Al", "quadrupole_coupling_size_MHz": 2.86, "highest_NQR_line_MHz": 0.854}, "Al3": {"Vzz_1e21_V_per_m2": -1.4, "asymmetry": 0.34, "Vzz_axis": "along a", "isotope": "27Al", "quadrupole_coupling_size_MHz": 4.95, "highest_NQR_line_MHz": 1.45}, "Al4": {"Vzz_1e21_V_per_m2": -0.96, "asymmetry": 0.36, "Vzz_axis": "along a", "isotope": "27Al", "quadrupole_coupling_size_MHz": 3.41, "highest_NQR_line_MHz": 0.999}, "C": {"Vzz_1e21_V_per_m2": 0.08, "asymmetry": 0.95}}}, "structure": {"cell": {"a": 3.831, "b": 3.873, "c": 10.517}, "sites": [["Fe", "1a", 0, 0, 0], ["Fe", "1a", 0, 0, 0.3092], ["Fe", "1b", 0, 0.5, 0.1536], ["Fe", "1b", 0, 0.5, 0.8043], ["Fe", "1c", 0.5, 0, 0.4705], ["Fe", "1c", 0.5, 0, 0.8005], ["Fe", "1d", 0.5, 0.5, 0.3148], ["Fe", "1d", 0.5, 0.5, 0.6368], ["Al", "1a", 0, 0, 0.6308], ["Al", "1b", 0, 0.5, 0.4634], ["Al", "1c", 0.5, 0, 0.1585], ["Al", "1d", 0.5, 0.5, 0.9775], ["C", "1a", 0, 0, 0.8237]], "relaxed_in": "r²SCAN", "starting_structure": "a calculated one from the Alexandria database"}, "ground_state": {"method": "r²SCAN", "program": "dft", "energy_above_hull_meV_per_atom": 127, "magnetic_order": "antiferromagnetic"}, "notes_on_the_results": {"notes": ["By Löwdin's projections, Al1's p orbital along the axis of Vzz holds 0.86 electrons, and the two across it 0.85 each on average; Al3's p orbital along the axis of Vzz holds 0.99 electrons, and the two across it 0.88 each on average; Al4's p orbital along the axis of Vzz holds 0.92 electrons, and the two across it 0.82 each on average. These counts move charge from anions to cations, so they compare only between sites with like neighbours, and to about 0.03 electron. In our tests an imbalance of under 0.2 electron followed the gradient poorly.", "At Fe1, Fe2, Fe3, Fe4, Fe5, Fe6, Fe7, Fe8 and C, a coarser mesh of k-points may change the gradient by up to a quarter, or by 0.04 × 10²¹ V/m² where it is small.", "Where the asymmetry is near 1, Vzz's sign and axis say little."]}, "run_times": {"this_property": ["r²SCAN single point with electric field gradients, 2 runs (26 atoms, spin-polarised): 2.1 min (162 k-points) and 4.4 min (308 k-points) on 16 vCPUs.", "r²SCAN single point (26 atoms, 308 k-points, spin-polarised): 6.7 min on 16 vCPUs (Intel Xeon).", "Together these used 3.5 vCPU-hours."]}}